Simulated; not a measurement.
{"series": "Sharp joins with Rh(111)", "what_changes": "the other conductor, and with it the match of the lattices", "about": "These values are gathered from the members' own records, and the series may have further members that aren't given here. A pair of members is compared in the methods that have both. The methods disagree on it if two put it in opposite orders, each by more than any stated margin, and it's otherwise too close to tell if one is within that margin. Signs are counted likewise. A percentage is null where the mean size is within the margin. Agreement between methods doesn't show that they're right.", "quantities": [{"quantity": "the specific resistance at 300 K, in fΩ m²"}, {"quantity": "the work of adhesion (the least, where several interfaces were parted), in J/m²", "methods_and_checks": ["Plane-wave DFT, at 0 K, with the other methods as single points. Works of adhesion missed our lab check, on 12 similar pairs, nearly all with Cu. Clean cells at 0 K differed from the measurements, most of which were made hot, by 99% of their size on average (10 too high)."], "members": [{"member": "Cu(111)", "note": "13:12 cells of Cu:Rh, with their closest rows 16° apart and strains of up to 1.1%.", "r²SCAN": 3.27, "PBEsol": 3.48, "RPBE": 2.46}, {"member": "Ag(111)", "note": "13:16 cells of Ag:Rh, with their closest rows 14° apart and strains of up to 1.4%.", "r²SCAN": 2.34, "PBEsol": 2.53, "RPBE": 1.64}, {"member": "Al(111)", "note": "4:4 cells of Rh:Al, with their closest rows 0° apart and strains of up to 2.6%.", "r²SCAN": 5.13, "PBEsol": 5.27, "RPBE": 4.36}, {"member": "Al-terminated CuAl2(110)", "note": "3:1 cells of Rh:CuAl2, with their closest rows 0° apart and strains of up to 2.6%. The given form has 3 atoms added to the upper CuAl2's perfect face. That takes diffusion, so a real interface needn't reach it. ", "r²SCAN": 4.95, "PBEsol": 5.06, "RPBE": 4.09}, {"member": "Al3Nb(112)", "note": "13:3 cells of Rh:Al3Nb, with their closest rows 21° apart and strains of up to 2.4%.", "r²SCAN": 4.2, "PBEsol": 4.43, "RPBE": 3.56}, {"member": "Al3Sc(111)", "note": "13:3 cells of Rh:Al3Sc, with their closest rows 16° apart and strains of up to 1.7%.", "r²SCAN": 4.15, "PBEsol": 4.33, "RPBE": 3.47}, {"member": "Al3Ti(112)", "note": "13:3 cells of Rh:Al3Ti, with their closest rows 21° apart and strains of up to 2.2%.", "r²SCAN": 4.34, "PBEsol": 4.53, "RPBE": 3.66}, {"member": "Au(111)", "note": "13:16 cells of Au:Rh, with their closest rows 14° apart and strains of up to 1.1%.", "r²SCAN": 2.45, "PBEsol": 2.68, "RPBE": 1.73}, {"member": "B2 RuSi(110)", "note": "15:8 cells of Rh:RuSi, with their closest rows 0° apart and strains of up to 1.1%.", "r²SCAN": 3.88, "PBEsol": 4.24, "RPBE": 3.21}, {"member": "C54 TiSi2(001)", "note": "1:3 cells of TiSi2:Rh, with their closest rows 0° apart and strains of up to 1.3%.", "r²SCAN": 5.09, "PBEsol": 5.31, "RPBE": 4.32}, {"member": "Co(0001)"}, {"member": "CoAl(110)"}, {"member": "CoSi(001)", "note": "15:5 cells of Rh:CoSi, with their closest rows 3° apart and strains of up to 1.6%.", "r²SCAN": 3.57, "PBEsol": 3.96, "RPBE": 2.99}, {"member": "CuAl(010)", "note": "11:1 cells of Rh:CuAl, with their closest rows 5° apart and strains of up to 2.4%.", "r²SCAN": 4.19, "PBEsol": 4.37, "RPBE": 3.47}, {"member": "Ir(111)", "note": "4:4 cells of Rh:Ir, with their closest rows 0° apart and strains of up to 0.6%.", "r²SCAN": 4.81, "PBEsol": 5.18, "RPBE": 3.96}, {"member": "Ir2Si-terminated IrSi(101)", "note": "12:3 cells of Rh:IrSi, with their closest rows 0° apart and strains of up to 2.4%.", "r²SCAN": 3.67, "PBEsol": 4.07, "RPBE": 3.0}, {"member": "IrAl(110)", "note": "10:5 cells of Rh:IrAl, with their closest rows 0° apart and strains of up to 2.7%.", "r²SCAN": 3.99, "PBEsol": 4.27, "RPBE": 3.29}, {"member": "Mo(110)", "note": "5:6 cells of Mo:Rh, with their closest rows 19° apart and strains of up to 2.2%.", "r²SCAN": 4.82, "PBEsol": 5.08, "RPBE": 4.05}, {"member": "Mo-terminated Mo3Al(001)", "note": "15:4 cells of Rh:Mo3Al, with their closest rows 14° apart and strains of up to 2.1%. The first layers of the lower Rh and the upper Mo3Al interlock, with mean heights under 0.5 Å apart, so that interface has one mixed layer.", "r²SCAN": 4.88, "PBEsol": 5.21, "RPBE": 4.16}, {"member": "Mo-terminated Mo3Si(001)", "note": "15:4 cells of Rh:Mo3Si, with their closest rows 14° apart and strains of up to 1.4%. The first layers of the lower Rh and the upper Mo3Si interlock, with mean heights under 0.5 Å apart, so that interface has one mixed layer.", "r²SCAN": 5.08, "PBEsol": 5.42, "RPBE": 4.35}, {"member": "Mo2N(001)", "note": "5:15 cells of Mo2N:Rh, with their closest rows of metal atoms 4° apart and strains of up to 1.9%.", "r²SCAN": 3.51, "PBEsol": 3.74, "RPBE": 2.77}, {"member": "MoSi2(110)", "note": "3:1 cells of Rh:MoSi2, with their closest rows 0° apart and strains of up to 1.6%.", "r²SCAN": 4.64, "PBEsol": 4.94, "RPBE": 3.94}, {"member": "N-terminated TiN(111)", "note": "7:9 cells of TiN:Rh, with their closest rows of metal atoms 19° apart and strains of up to 0.9%.", "r²SCAN": 2.03, "PBEsol": 2.48, "RPBE": 1.25}, {"member": "N-terminated rock-salt TaN(111)", "note": "3:4 cells of TaN:Rh, with their closest rows of metal atoms 30° apart and strains of up to 0.1%. At the TaN's face with the upper Rh, 2 of the outer plane's 3 Ta atoms in a repeat lie 1.9 Å out from their sites, beyond the outer N plane's mean height. So that face is N-terminated only as it was cut. Beneath that N plane, one level of the TaN is crossed by only 3 Ta–N bonds under 2.6 Å, for the crystal's 9. Its work is counted to the lower of two forms of the bare TaN, rebuilt or as cut, and so needn't be that of a quick cleavage. No cut within the TaN was tried, though one through its thinned Ta plane may well be weaker.", "r²SCAN": 2.9, "PBEsol": 2.63, "RPBE": 2.36}, {"member": "Nb(110)", "note": "9:11 cells of Nb:Rh, with their closest rows 5° apart and strains of up to 0.3%.", "r²SCAN": 5.14, "PBEsol": 5.33, "RPBE": 4.36}, {"member": "NbSi2(0001)", "note": "3:1 cells of Rh:NbSi2, with their closest rows 0° apart and strains of up to 1.5%.", "r²SCAN": 5.05, "PBEsol": 5.31, "RPBE": 4.31}, {"member": "Ni2Si(010)", "note": "11:2 cells of Rh:Ni2Si, with their closest rows 1° apart and strains of up to 1.7%.", "r²SCAN": 4.16, "PBEsol": 4.44, "RPBE": 3.38}, {"member": "NiAl(110)", "note": "13:7 cells of Rh:NiAl, with their closest rows 0° apart and strains of up to 0.8%.", "r²SCAN": 4.13, "PBEsol": 4.35, "RPBE": 3.41}, {"member": "NiSi(010)", "note": "23:5 cells of Rh:NiSi, with their closest rows 3° apart and strains of up to 0.4%.", "r²SCAN": 4.11, "PBEsol": 4.36, "RPBE": 3.36}, {"member": "Os(0001)", "note": "4:4 cells of Os:Rh, with their closest rows 0° apart and strains of up to 0.9%.", "r²SCAN": 5.45, "PBEsol": 5.87, "RPBE": 4.63}, {"member": "Pd(111)"}, {"member": "Pd3Si-terminated Pd2Si(0001)", "note": "16:3 cells of Rh:Pd2Si, with their closest rows 21° apart and strains of up to 2.1%.", "r²SCAN": 3.11, "PBEsol": 3.43, "RPBE": 2.42}, {"member": "Pt(111)"}, {"member": "PtSi(010)", "note": "16:3 cells of Rh:PtSi, with their closest rows 8° apart and strains of up to 2.2%.", "r²SCAN": 3.57, "PBEsol": 3.8, "RPBE": 2.85}, {"member": "Re(0001)", "note": "4:4 cells of Re:Rh, with their closest rows 0° apart and strains of up to 1.3%.", "r²SCAN": 5.67, "PBEsol": 6.06, "RPBE": 4.85}, {"member": "Rh2Si-terminated RhSi(101)", "note": "12:3 cells of Rh:RhSi, with their closest rows 0° apart and strains of up to 2.4%.", "r²SCAN": 3.69, "PBEsol": 4.01, "RPBE": 2.98}, {"member": "RhAl(110)", "note": "10:5 cells of Rh:RhAl, with their closest rows 0° apart and strains of up to 2.4%.", "r²SCAN": 3.86, "PBEsol": 4.12, "RPBE": 3.17}, {"member": "Ru(0001)", "note": "4:4 cells of Ru:Rh, with their closest rows 0° apart and strains of up to 0.3%.", "r²SCAN": 5.08, "PBEsol": 5.5, "RPBE": 4.25}, {"member": "Ru2Al3(110)", "note": "15:3 cells of Rh:Ru2Al3, with their closest rows 25° apart and strains of up to 1.5%.", "r²SCAN": 3.98, "PBEsol": 4.22, "RPBE": 3.29}, {"member": "RuAl(110)", "note": "10:5 cells of Rh:RuAl, with their closest rows 0° apart and strains of up to 2.5%.", "r²SCAN": 4.46, "PBEsol": 4.76, "RPBE": 3.72}, {"member": "Si-terminated CoSi2(111)", "note": "13:7 cells of Rh:CoSi2, with their closest rows 5° apart and strains of up to 1.3%.", "r²SCAN": 4.02, "PBEsol": 4.25, "RPBE": 3.35}, {"member": "Si-terminated NiSi2(111)", "note": "13:7 cells of Rh:NiSi2, with their closest rows 5° apart and strains of up to 2.0%.", "r²SCAN": 3.79, "PBEsol": 4.02, "RPBE": 3.13}, {"member": "Ta(110)", "note": "9:11 cells of Ta:Rh, with their closest rows 5° apart and strains of up to 0.3%.", "r²SCAN": 5.59, "PBEsol": 5.72, "RPBE": 4.77}, {"member": "Ta-terminated rock-salt TaN(111)", "note": "3:4 cells of TaN:Rh, with their closest rows of metal atoms 30° apart and strains of up to 0.1%. These values are for the TaN's ideal Ta face. The lowest form that we found with N moved out from beneath such a face (1 N, where each plane has 3 sites) is 0.55 J/m² higher in r²SCAN (9% of that interface's work). So small a repeat can't show whether a smaller share would gain.", "r²SCAN": 5.92, "PBEsol": 6.13, "RPBE": 5.1}, {"member": "TaC(001)", "note": "3:5 cells of TaC:Rh, with their closest rows of metal atoms 14° apart and strains of up to 2.2%.", "r²SCAN": 3.06, "PBEsol": 3.36, "RPBE": 2.43}, {"member": "TaSi2(0001)", "note": "3:1 cells of Rh:TaSi2, with their closest rows 0° apart and strains of up to 1.3%.", "r²SCAN": 5.32, "PBEsol": 5.57, "RPBE": 4.55}, {"member": "Ti(0001)", "note": "13:16 cells of Ti:Rh, with their closest rows 14° apart and strains of up to 0.8%.", "r²SCAN": 5.43, "PBEsol": 5.69, "RPBE": 4.69}, {"member": "Ti-terminated C49 TiSi2(010)", "note": "12:6 cells of Rh:TiSi2, with their closest rows 14° apart and strains of up to 1.8%.", "r²SCAN": 4.2, "PBEsol": 4.51, "RPBE": 3.55}, {"member": "Ti-terminated TiN(111)", "note": "7:9 cells of TiN:Rh, with their closest rows of metal atoms 19° apart and strains of up to 0.9%.", "r²SCAN": 5.55, "PBEsol": 5.68, "RPBE": 4.73}, {"member": "TiAl(101)", "note": "13:6 cells of Rh:TiAl, with their closest rows 16° apart and strains of up to 1.0%. ", "r²SCAN": 4.67, "PBEsol": 5.04, "RPBE": 4.06}, {"member": "TiC(001)", "note": "10:15 cells of TiC:Rh, with their closest rows of metal atoms 4° apart and strains of up to 1.0%.", "r²SCAN": 2.93, "PBEsol": 3.29, "RPBE": 2.29}, {"member": "TiN(001)", "note": "11:16 cells of TiN:Rh, with their closest rows of metal atoms 4° apart and strains of up to 1.2%.", "r²SCAN": 2.13, "PBEsol": 2.2, "RPBE": 1.38}, {"member": "TiSi(010)", "note": "15:3 cells of Rh:TiSi, with their closest rows 8° apart and strains of up to 1.9%.", "r²SCAN": 4.51, "PBEsol": 4.79, "RPBE": 3.79}, {"member": "V(110)", "note": "10:10 cells of V:Rh, with their closest rows 0° apart and strains of up to 2.5%. ", "r²SCAN": 5.7, "PBEsol": 6.07, "RPBE": 5.01}, {"member": "VSi2(0001)", "note": "3:1 cells of Rh:VSi2, with their closest rows 0° apart and strains of up to 1.4%.", "r²SCAN": 4.88, "PBEsol": 5.3, "RPBE": 4.24}, {"member": "W(110)", "note": "5:6 cells of W:Rh, with their closest rows 19° apart and strains of up to 1.9%.", "r²SCAN": 5.25, "PBEsol": 5.49, "RPBE": 4.47}, {"member": "W-terminated WC(0001)", "note": "13:16 cells of WC:Rh, with their closest rows of metal atoms 14° apart and strains of up to 1.2%.", "r²SCAN": 5.22, "PBEsol": 5.45, "RPBE": 4.54}, {"member": "W2N(001)", "note": "5:15 cells of W2N:Rh, with their closest rows of metal atoms 4° apart and strains of up to 1.5%.", "r²SCAN": 4.15, "PBEsol": 4.29, "RPBE": 3.4}, {"member": "WSi2(110)", "note": "3:1 cells of Rh:WSi2, with their closest rows 0° apart and strains of up to 1.7%.", "r²SCAN": 4.84, "PBEsol": 5.12, "RPBE": 4.12}, {"member": "ZrN(001)", "note": "3:5 cells of ZrN:Rh, with their closest rows of metal atoms 14° apart and strains of up to 1.2%.", "r²SCAN": 2.89, "PBEsol": 2.63, "RPBE": 2.04}, {"member": "ZrSi2(001)", "note": "17:4 cells of Rh:ZrSi2, with their closest rows 11° apart and strains of up to 2.2%.", "r²SCAN": 3.82, "PBEsol": 4.08, "RPBE": 3.19}]}]}